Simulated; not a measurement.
{"formula": "Sr2Au4Ga3Sn", "space_group": "P-4m2", "property": "optical response and colour of a metal", "method": {"name": "r²SCAN", "program": "dft", "known_error": "In our tests on 21 metals, its reflectance near 633 nm missed the measured one by 4 percentage points in the median, but by 19 to 28 in copper, TiN and AuAl₂, and in an earlier test by 38 in VN."}, "notes": ["The spectrum is that of independent particles, without local fields or spin–orbit coupling. The free electrons' damping isn't calculated, but taken as 0.1 eV. The transitions between bands are smeared by 0.1 eV, and their lifetimes, which would smooth peaks and dips, are left out.", "A reflectance is a flat surface's at normal incidence, and the colour is that of its mirror reflection in daylight. They and ε are means over polarisations. The film is free-standing and has that mean ε, and the sunlight is AM1.5G. The sphere is far smaller than the wavelength, and a value for a range is a mean over photon energy.", "r²SCAN puts the filled d bands of Au too high, so any transitions from them begin too low, in a true metal by some tenths of an eV.", "The lowest plasmon is taken as the first energy at which ε₁ rises through zero with an ε₂ under 2, or under 5 if that zero is sharp. The strongest peak of energy loss can lie far higher. Over 8 eV ε₁ often grazes zero, so the plasmon can be many eV wide, and another zero could have counted. Its energy hasn't been tested against measurement."], "structure": {"cell": {"a": 4.547, "c": 10.776}, "sites": [["Sr", "2g", 0, 0.5, 0.2424], ["Au", "1a", 0, 0, 0], ["Au", "1b", 0.5, 0.5, 0], ["Au", "2g", 0, 0.5, 0.6443], ["Ga", "1c", 0.5, 0.5, 0.5], ["Ga", "2g", 0, 0.5, 0.8809], ["Sn", "1d", 0, 0, 0.5]], "relaxed_in": "r²SCAN", "starting_structure": "a calculated one from the Alexandria database"}, "values": {"unscreened_plasma_energy_of_free_electrons_eV": 5.08, "least_unscreened_plasma_energy_over_polarisations_eV": 3.38, "polarisation_of_plasmon_and_onset": "across c", "lowest_plasmon_eV": 11.72, "interband_onset_eV": null, "reflectance_percent": {"450 nm": 63, "550 nm": 68, "633 nm": 68, "650 nm": 68}, "permittivity_at_633_nm": {"ε1": -12, "ε2": 17}, "interband_ε2": {"0.5 eV": 54, "0.75 eV": 48, "1 eV": 31, "1.25 eV": 33, "1.5 eV": 28, "2 eV": 16, "3 eV": 5.4, "5 eV": 5.9}, "plasmonic_quality_−ε1/ε2_at_633_nm": 0.71, "colour_CIELAB": {"L*": 86, "a*": -2, "b*": 5, "C*": 5}, "sunlight_absorbed_by_an_opaque_piece_percent": 32, "daylight_through_a_10_nm_film_percent": 28, "width_of_hyperbolic_range_eV": 0.0, "absorption_of_a_small_sphere_in_water_um2_per_um3": {"400 to 700 nm": 25, "700 to 1350 nm": 4.3}, "mean_interband_ε2_from_800_to_2500_nm": 37}, "ground_state": {"method": "r²SCAN", "program": "dft", "energy_above_hull_meV_per_atom": 4, "magnetic_order": "none"}, "notes_on_the_results": {"notes": ["The free electrons' plasma energy is 5.08 eV (5.7 across c and 3.4 along c). The plasmon is given for light polarised across c, where the crystal conducts best. With the transitions between bands, the lowest plasmon lies at 11.72 eV, where that polarisation's ε₁ rises through zero and ε₂, with the free electrons' part, is 1.2.", "Up to 8 eV, the mean ε₂ of the transitions between bands has a local peak of 7.3 at 3.4 eV. For light polarised across c, the ε₂ of the transitions between bands is already over 1 at 0.3 eV, the lowest energy that is looked at, so no onset is given. A clear window, in which it stays under 1 just above the plasmon, is looked for only where the plasmon lies under 5 eV.", "The absorption of a small sphere of it in water has no strong, clear peak between 0.5 and 5 eV, but rises to 73 μm² per μm³ by 5 eV. The sphere's plasmon needs ε₁ near −3.5 and a small ε₂.", "From 3.80 eV to 4.52 eV, ε₁ is negative for one polarisation and positive for another, and that is the widest of several such stretches. But to count as hyperbolic it has to be larger in size than ε₂ in both, and no such range is 0.05 eV wide. Within that stretch it comes nearest at 4.16 eV, where ε is −1.9 + 4.6i across c and 0.93 + 7.0i along c."]}, "run_times": {"this_property": ["r²SCAN single point with independent-particle optics (10 atoms, 256 k-points, 128-point k-mesh for the optics, 151 bands, k·p interpolation between the k-points): 2.2 min on 4 vCPUs (AMD EPYC)."]}}